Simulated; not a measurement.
{"formula": "Ag2MgSiTe4", "space_group": "I-42m", "property": "vacancy", "of": {"defect": "Te vacancy", "charge": 0}, "method": {"name": "r²SCAN+rVV10 supercell, relaxed in a fixed cell", "program": "dft", "known_error": "In 25 pure metals the vacancy's energy was 0.3 eV from the measured one on average and up to 1.1 eV off, and five vacancies other than O's in compounds with a gap were 0.2 to 1.1 eV too low; no alloy or metallic compound was checked, and of magnetic compounds only two oxides, whose O vacancies were 0.3 and 0.9 eV too high."}, "notes": ["It is in a supercell of 64 atoms that repeats every 12.5 Å.", "In the compound the chemical potential of Te is at most its element's, and wherever it is lower, the vacancy costs less by as much.", "Only the neutral defect was calculated, though in a crystal with a gap a charged one may cost less.", "The values leave out spin–orbit coupling.", "The remaining notes are on the crystal's structure and ground state.", "r²SCAN+rVV10 puts Cu's and Ag's filled d levels too high, so such a compound's gap is typically 0.6 to 1.1 eV too narrow, and can close.", "With spin–orbit coupling a gap in r²SCAN+rVV10 is usually too narrow, so it needn't be nearer the real one than the gap without."], "values": {"formation_energy_with_its_atom_put_in_its_element_eV": 2.01, "the_same_with_no_atom_moved_eV": 3.17, "element_as": "trigonal Te (space group P3_121)", "change_of_net_moment_muB": 0.0}, "structure": {"cell": {"a": 6.27, "c": 12.535}, "sites": [["Ag", "4d", 0, 0.5, 0.25], ["Mg", "2a", 0, 0, 0], ["Si", "2b", 0, 0, 0.5], ["Te", "8i", 0.2297, 0.2297, 0.3799]], "relaxed_in": "r²SCAN+rVV10", "starting_structure": "a calculated one, made by putting other elements into a structure from the Materials Project or the Crystallography Open Database and relaxing it with the learned potential PET-OMat"}, "ground_state": {"method": "r²SCAN+rVV10", "program": "dft", "energy_above_hull_meV_per_atom": 30, "magnetic_order": "none"}, "notes_on_the_results": {"notes": ["Relaxing moves the nearest atoms: 1 Si by 0.01 Å inwards; 2 Ag by 0.73 Å inwards; 1 Mg by 0.25 Å outwards. That counts only the distance from the site, and the whole move is up to 3.21 Å. The distances that shorten by 0.4 Å or more, to under 3.6 Å, are 1 Ag–Ag from 4.43 to 2.77 Å, 2 Ag–Si from 4.43 to 2.56 Å, 2 Ag–Mg from 4.43 to 2.91 Å, 2 Ag–Te from 5.14 to 2.91 Å, 2 Ag–Te from 5.14 to 3.03 Å and 2 Ag–Ag from 6.27 to 3.15 Å.", "The crystal's gap in r²SCAN+rVV10 is 0.99 eV, and the vacancy leaves no level deep in it, and no free electrons or holes. Its filled levels lie in the valence band or near it, so any electrons that it frees lie that low, which doesn't rule out a deep donor.", "A learned potential (PET-OMat) gave DFT its first guess. It also pushed the atoms around this vacancy to look for other minima, and the lowest that it reached in that way led DFT to the form that counts. Such a search can miss a still lower one. Also relaxed: the same site from its first guess, 0.50 eV higher (its largest move is Mg's 1.67 Å and its shortest new contact is Ag–Mg at 3.05 Å)."]}, "run_times": {"this_property": ["The learned potential PET-OMat, relaxations of a supercell with a vacancy (63 atoms, 1 defect position): 47 s on 16 vCPUs (AMD EPYC).", "r²SCAN+rVV10 relaxation in a fixed cell, 4 runs (9 k-points): from 67 s (64 atoms, 6 steps) to 2.9 min (63 atoms, 9 steps) on 16 vCPUs, summing to 7.5 min.", "r²SCAN+rVV10 single point, 8 runs (63 atoms): from 41 s to 2.4 min (both of those: 9 k-points, spin-polarised) on 16 vCPUs, summing to 12 min.", "r²SCAN+rVV10 single point (8 atoms, 72 k-points): 5 s on 4 vCPUs (Intel Xeon 6975P-C).", "Together these used 5.3 vCPU-hours.", "Its runs, timed or not, include those on the perfect crystal, but not any shared ones behind its element's energy."]}}